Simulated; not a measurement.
{"series": "Capture at the levels of C_N in cubic BN", "what_changes": "the charge", "about": "These values are gathered from the members' own records, and the series may have further members that aren't given here. A pair of members is compared in the methods that have both. The methods disagree on it if two put it in opposite orders, each by more than any stated margin, and it's otherwise too close to tell if one is within that margin. Signs are counted likewise. A percentage is null where the mean size is within the margin. Agreement between methods doesn't show that they're right.", "quantities": [{"quantity": "the level above the valence band, in eV", "methods_and_checks": ["DFT, in supercells of 120 to 224 sites, with the screened hybrid HSE06, r²SCAN with 1/ε∞ of exact exchange (DD-r²SCAN), the middle-range hybrid HISS and plain r²SCAN. Each has its own band edges and its own curves, along the line between the two charges' minima. A small v is a vacancy. HSE06's levels passed their lab check, missing 55 measured ones, mostly in Si, Ge and GaN, by 0.13 eV on average (10% of the gap), while HISS's and r²SCAN's failed it. HSE06's differences within a host missed by 0.14 eV, nearly their own mean size, its only three in oxides were about 0.4 eV too shallow, and no gate oxide or silicon nitride was checked."], "members": [{"member": "(+1/0)", "note": "It's outside the gap in r²SCAN.", "HSE06": 0.31, "DD-r²SCAN": 0.61, "HISS": 0.65, "r²SCAN": -0.1}, {"member": "(0/-1)", "DD-r²SCAN": 1.39, "HISS": 1.35, "r²SCAN": 0.59}]}, {"quantity": "the mean of the two charges' relaxation energies, in eV", "methods_and_checks": ["DFT, in supercells of 120 to 224 sites, with the screened hybrid HSE06, r²SCAN with 1/ε∞ of exact exchange (DD-r²SCAN), the middle-range hybrid HISS and plain r²SCAN. Each has its own band edges and its own curves, along the line between the two charges' minima. A small v is a vacancy. These missed their lab check: 20 in HSE06, mostly in GaN, were too large by 0.17 eV on average (53% of their mean), as an offset and not a factor, though changes within a host were good to 28%."], "members": [{"member": "(+1/0)", "note": "HSE06's and r²SCAN's rest on an extended curve.", "HSE06": 0.83, "DD-r²SCAN": 0.86, "HISS": 1.08, "r²SCAN": 0.3}, {"member": "(0/-1)", "note": "HSE06's, DD-r²SCAN's and r²SCAN's rest on an extended curve.", "HSE06": 0.77, "DD-r²SCAN": 0.9, "HISS": 0.99, "r²SCAN": 0.55}], "agreement": {"margin": 0.03, "all methods": {"on_each_member's_sign": {"agree": 2, "disagree": 0}, "on_each_pair's_order": {"agree": 0}}, "DD-r²SCAN against HSE06": {"on_each_member's_sign": {"agree": 2, "disagree": 0}, "on_each_pair's_order": {"agree": 0}, "mean_difference": 0.08, "mean_absolute_difference_as_percent_of_the_mean_size": 10.0, "mean_absolute_difference_in_changes_between_members_as_percent_of_their_mean_size": 166.7}, "HISS against HSE06": {"on_each_member's_sign": {"agree": 2, "disagree": 0}, "on_each_pair's_order": {"disagree": 0}, "mean_difference": 0.235, "mean_absolute_difference_as_percent_of_the_mean_size": 29.4, "mean_absolute_difference_in_changes_between_members_as_percent_of_their_mean_size": 50.0}, "r²SCAN against HSE06": {"on_each_member's_sign": {"agree": 2, "disagree": 0}, "on_each_pair's_order": {"agree": 0}, "mean_difference": -0.375, "mean_absolute_difference_as_percent_of_the_mean_size": 46.9, "mean_absolute_difference_in_changes_between_members_as_percent_of_their_mean_size": 516.7}}}, {"quantity": "the classical barrier to capturing a hole, in eV, where the level is in the gap and the curves give one under 2.5", "methods_and_checks": ["DFT, in supercells of 120 to 224 sites, with the screened hybrid HSE06, r²SCAN with 1/ε∞ of exact exchange (DD-r²SCAN), the middle-range hybrid HISS and plain r²SCAN. Each has its own band edges and its own curves, along the line between the two charges' minima. A small v is a vacancy. These missed their lab check: half of 16 in HSE06 were 0.12 to 2.3 eV where the measured activation energy is under 0.09, so a high one doesn't show that the real capture is slow."], "members": [{"member": "(+1/0)", "note": "HSE06's rests on an extended curve.", "HSE06": 0.06, "DD-r²SCAN": 0.0, "HISS": 0.03}, {"member": "(0/-1)", "note": "HSE06's, DD-r²SCAN's, HISS's and r²SCAN's rest on an extended curve.", "HSE06": 0.07, "r²SCAN": 0.01}]}]}